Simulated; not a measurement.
{"formula": "Ag5F2", "space_group": "C2/m", "property": "relaxed structure and formation energy", "method": {"name": "r²SCAN", "program": "dft", "known_error": "On compounds other than oxides and halides in our tests, it missed measured formation enthalpies by 0.06 eV per atom and volumes by 1.6% on average. Its competing phases and elements may have used any of our builds. Put on one zero, their energies agreed within 0.13 meV per atom in nine of ten, but about one magnetic run in fifty ended in another state."}, "notes": ["A learned potential took the relaxation's first steps, and DFT finished it. No distortion of lower symmetry was looked for, except any that an order of spins or orbitals brings, so the crystal may be unstable against one.", "The hull is built from a list of measured and predicted phases of these elements, in the same method. Most of those were relaxed by a learned potential and then loosely by DFT, which in a few left the potential's cell as it was.", "In our tests the cohesive energies of 22 transition metals missed by 0.4 eV per atom on average, and a compound carries its elements' errors in proportion.", "The states at the Fermi level are averaged over about 0.1 eV.", "A label such as Ag1 counts that element's sites, in the structure's order.", "The formation energy is relative to fcc Ag and F₂ molecules.", "Our list of phases has no other structure of this formula, so none was compared."], "caution": "Some of these results are doubtful; see the notes after them.", "structure": {"cell": {"a": 9.884, "b": 2.94, "c": 8.477, "beta": 117.27}, "sites": [["Ag", "2a", 0, 0, 0], ["Ag", "4i", 0.2078, 0, 0.8454], ["Ag", "4i", 0.4294, 0, 0.6828], ["F", "4i", 0.1576, 0, 0.5594]], "relaxed_in": "r²SCAN", "before_relaxation": {"source": "a calculated one from the Alexandria database", "space_group": "C2/m", "cell": {"a": 10.182, "b": 3.047, "c": 8.643, "beta": 119.79}, "sites": [["Ag", "2a", 0, 0, 0], ["Ag", "4i", 0.208, 0, 0.8466], ["Ag", "4i", 0.4309, 0, 0.6857], ["F", "4i", 0.1607, 0, 0.5603]]}}, "values": {"formation_energy_eV_per_atom": -0.676, "energy_above_hull_meV_per_atom": 51, "cohesive_energy_eV_per_atom": 2.98, "band_gap_eV": 0.0, "states_at_fermi_level_per_eV_per_atom": 0.16, "unenhanced_sommerfeld_coefficient_mJ_per_K2_per_mol_of_atoms": 0.38, "density_g_per_cm3": 8.76, "volume_Å3_per_atom": 15.64, "magnetic_order": "none", "dimensions_of_bonding": 3, "is_polar": false, "nearest_neighbours_Å": {"Ag–F": 2.24, "Ag–Ag": 2.78}, "neighbours": {"Ag1": "12 Ag at 2.86 to 2.96 Å [cuboctahedron]", "Ag2": "1 F at 2.24 Å and 10 Ag at 2.78 to 3.08 Å", "Ag3": "3 F (2 at 2.34 and 1 at 2.39 Å) and 7 Ag (4 at 2.86, 2 at 2.94 and 1 at 3.08 Å)", "F": "4 Ag (1 at 2.24, 2 at 2.34 and 1 at 2.39 Å)"}, "lowest_mixture_of_other_formulas": [{"formula": "Ag2F", "space_group": "P-3m1", "share_of_atoms": 0.857, "formation_energy_eV_per_atom": -0.847, "structure_is_from": "the Materials Project"}, {"formula": "Ag", "share_of_atoms": 0.143}], "energy_above_that_mixture_meV_per_atom": 51}, "notes_on_the_results": {"notes": ["In a separate calculation of its elastic constants at 0 K, a strain lowered the structure's energy, so it came out mechanically unstable. These values are for it undistorted.", "Through its 1 F, Ag2 shares corners with 3 Ag (Ag–F–Ag 83 to 139°). Through its 3 F, Ag3 shares edges with 2 Ag, and corners with 5 Ag (Ag–F–Ag 78 to 139°).", "The relaxed crystal is itself among the listed phases, one from Alexandria.", "No lower state came from starting with parallel spins."]}, "run_times": {"relaxation_and_ground_state": ["The learned potential PET-MAD, first guess at the structure, which DFT may not use (7 atoms): 11 s on 4 vCPUs (AMD EPYC).", "r²SCAN single point, 5 runs (7 atoms): from 11 s (108 k-points, spin-polarised) to 28 s (800 k-points) on 4 vCPUs (AMD EPYC), summing to 86 s.", "r²SCAN relaxation, 2 runs (7 atoms, 6 steps): 12 s (432 k-points) and 21 s (800 k-points) on 16 vCPUs (AMD EPYC).", "r²SCAN single point with band energies (7 atoms, 432 k-points, bands at 571 k-points): 9 s on 16 vCPUs (AMD EPYC).", "Together these used 18 vCPU-minutes."]}}